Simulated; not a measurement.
{"formula": "NiCO3", "space_group": "R-3c", "property": "relaxed structure and ground state", "method": {"name": "PBE", "program": "dft", "in_general": "The crystal is relaxed with density functional theory in a plane-wave PAW code, using PBE, a GGA functional, with spin. DFT starts from a learned potential's guess (PET-MAD or PET-OMat) where that lies near the starting structure, and from the starting structure too where the guess goes far. A few collinear magnetic orders are tried wherever a moment survives, and the relaxation keeps the starting symmetry unless such an order lowers it. All this is at 0 K, for perfectly ordered crystals, without zero-point energy, spin–orbit coupling, a Hubbard U or long-range dispersion forces."}, "structure": {"cell": {"a": 4.635, "c": 14.882}, "sites": [["Ni", "6b", 0, 0, 0], ["C", "6a", 0, 0, 0.25], ["O", "18e", 0.2791, 0, 0.25]], "relaxed_in": "PBE", "starting_structure": "a measured one from the Crystallography Open Database", "before_relaxation": {"space_group": "R-3c", "cell": {"a": 4.612, "c": 14.735}, "sites": [["Ni", "6b", 0, 0, 0], ["C", "6a", 0, 0, 0.25], ["O", "18e", 0.2799, 0, 0.25]]}}, "values": {"volume_Å3_per_atom": 9.23, "density_g_per_cm3": 4.27, "formation_energy_eV_per_atom": -1.104, "band_gap_eV": 1.65, "least_direct_gap_eV": 1.69, "magnetic_order": "antiferromagnetic", "net_spin_moment_μB_per_formula_unit": 0.0, "largest_atomic_spin_moment_μB": 1.55}, "measured": ["Measured at an unlisted temperature: a = 4.612 Å and c = 14.735 Å (Pertlik, Acta Crystallographica C, 1986; COD 9007712). The relaxed volume is 2.0% larger. In the measured cell, the relaxed fractional coordinates put every atom within 0.01 Å of its measured place."], "notes_on_the_results": {"notes": ["Relaxed NiCO₃: space group R-3c, 10 atoms in the primitive cell, 9.23 Å³ per atom, 4.27 g/cm³", "Neighbours: Ni has 6 O at 2.09 Å [NiO₆ octahedron]. C has 3 O at 1.29 Å. O has 1 C at 1.29 Å and 2 Ni at 2.09 Å. The shortest Ni–Ni distance is 3.65 Å.", "Formation energy: −1.104 eV per atom, from ferromagnetic fcc Ni (space group Fm-3m), graphite (space group P6_3/mmc) and O₂ molecules.", "Magnetism: antiferromagnetic, with no net moment. Spins are opposed in all of the Ni–Ni pairs at 3.65 Å and in none at 4.64 Å. The spins form alternating (001) layers, 2.5 Å apart. The moments within atomic spheres, whose radii are about 0.4 of each atom's shortest bond and so grow with it, are Ni ±1.55 μB.", "This is the lowest state found from seven collinear starts. On the structure relaxed from parallel spins, rougher runs with fewer k-points give the states these energies in meV per Ni, by the share of Ni–Ni pairs that are opposed: this order (all at 3.65 Å and none at 4.64 Å), −31; 2/3 at 3.65 Å and 2/3 at 4.64 Å, −18.1; half at 3.65 Å and none at 4.64 Å, −16.0; half at 3.65 Å and 2/3 at 4.64 Å, −12.2; parallel, 0. With the full k-points, and relaxed only where that promised a gain, this state lies 31 meV per Ni below parallel spins. This order promised next to none, so its structure is the one to which the parallel start relaxed. The list leaves out further states, from −5.5 up.", "Band gap (PBE): 1.65 eV, indirect, from a point near k = (0.24, 0.14, 0.97) to a point near k = (0.07, 0.33, 0.33). The least direct gap is 1.69 eV, at a point near k = (0.26, 0.15, 0.77). Here k is in the reciprocal axes of the conventional cell."]}, "run_times": {"this_calculation": ["PBE single point, 12 runs: from 1 s (10 atoms, 108 k-points, light settings) to 10 s (10 atoms, 448 k-points, spin-polarised) on 4 vCPUs, summing to 58 s.", "PBE relaxation (10 atoms, 100 k-points, spin-polarised, 5 steps): 10 s on 4 vCPUs (AMD EPYC).", "PBE single point with band energies (10 atoms, 448 k-points, bands at 141 k-points, spin-polarised): 6 s on 16 vCPUs (AMD EPYC).", "PBE single point with band energies, 2 runs (10 atoms, 448 k-points, spin-polarised): 13 s (bands at 59 k-points) and 18 s (bands at 76 k-points) on 4 vCPUs (AMD EPYC).", "Together these used 8.2 vCPU-minutes."]}}